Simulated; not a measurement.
{"series": "Core levels of the products of the adsorption of the compounds MMe3 on fluorinated monoclinic HfO₂(-111), with 18.3 F per nm²", "what_changes": "the central atom M", "about": "These values are gathered from the members' own records, and the series may have further members that aren't given here. A pair of members is compared in the methods that have both. The methods disagree on it if two put it in opposite orders, each by more than any stated margin, and it's otherwise too close to tell if one is within that margin. Signs are counted likewise. A percentage is null where the mean size is within the margin. Agreement between methods doesn't show that they're right.", "quantities": [{"quantity": "shift of the named atom's line from the free molecule's, in eV", "methods_and_checks": ["Plane-wave PAW DFT in VASP 6.6.1, as the difference of total energies with and without a core hole, corrected on a surface for the hole's periodic images. Each functional takes the same structure, which r²SCAN+rVV10 in our DFT code relaxed, mostly from a learned potential's proposal. Each element's binding energies are tied to one measured line, so the functionals' agreement on their size shows little, and it's their changes between members that test them. The runs have a frozen core, and on our test molecules r²SCAN's 2p shifts of Al, Si, P and S were on average 6 to 7% larger than all-electron PySCF's, by up to 0.6 eV, and some metals' were off by as large a share or more. A small shift whose initial- and final-state parts nearly cancel can be off by a larger one. A member with unlike atoms of an element gives the sort that its note names. Unless the quantity names an element, that atom can be of another element from one member to the next, as the one that binds comes first. Outside metals each face has its own zero, its vacuum level, so a change of binding energy between faces includes that of their potentials, and spectra wouldn't show it as it stands. Members can differ in their site and coverage, and their own records have the known errors."], "members": [{"member": "AlMe3", "note": "2p3/2 of Al in CH3Al, bonded to C, and to 3 F of the surface; counted from free AlMe3's Al bonded to 3 C; its own record has a doubt; its sort is unchecked against measurements", "r²SCAN": 3.15, "HSE06": 3.26, "PBEsol": 2.9}, {"member": "InMe3", "note": "3d5/2 of In in C2H6In, bonded to 2 C, and to 2 F of the surface; counted from free InMe3's In bonded to 3 C; its sort is unchecked against measurements", "r²SCAN": 1.63, "HSE06": 1.71, "PBEsol": 1.48}], "agreement": {"all methods": {"on_each_member's_sign": {"agree": 2, "disagree": 0}, "on_each_pair's_order": {"agree": 1, "disagree": 0}}, "HSE06 against r²SCAN": {"on_each_member's_sign": {"agree": 2, "disagree": 0}, "on_each_pair's_order": {"agree": 1, "disagree": 0}, "mean_difference": 0.095, "mean_absolute_difference_as_percent_of_the_mean_size": 4.0, "mean_absolute_difference_in_changes_between_members_as_percent_of_their_mean_size": 2.0}, "PBEsol against r²SCAN": {"on_each_member's_sign": {"agree": 2, "disagree": 0}, "on_each_pair's_order": {"agree": 1, "disagree": 0}, "mean_difference": -0.2, "mean_absolute_difference_as_percent_of_the_mean_size": 8.4, "mean_absolute_difference_in_changes_between_members_as_percent_of_their_mean_size": 6.6}}}, {"quantity": "C 1s binding energy from the clean face's vacuum level, in eV", "methods_and_checks": ["Plane-wave PAW DFT in VASP 6.6.1, as the difference of total energies with and without a core hole, corrected on a surface for the hole's periodic images. Each functional takes the same structure, which r²SCAN+rVV10 in our DFT code relaxed, mostly from a learned potential's proposal. Each element's binding energies are tied to one measured line, so the functionals' agreement on their size shows little, and it's their changes between members that test them. The runs have a frozen core, and on our test molecules r²SCAN's 2p shifts of Al, Si, P and S were on average 6 to 7% larger than all-electron PySCF's, by up to 0.6 eV, and some metals' were off by as large a share or more. A small shift whose initial- and final-state parts nearly cancel can be off by a larger one. A member with unlike atoms of an element gives the sort that its note names. Unless the quantity names an element, that atom can be of another element from one member to the next, as the one that binds comes first. Outside metals each face has its own zero, its vacuum level, so a change of binding energy between faces includes that of their potentials, and spectra wouldn't show it as it stands. Members can differ in their site and coverage, and their own records have the known errors."], "members": [{"member": "AlMe3", "note": "1s of C in CH3Al, bonded to 3 H and Al; its own record has a doubt; its sort is unchecked against measurements", "r²SCAN": 290.85, "HSE06": 290.96, "PBEsol": 290.89}, {"member": "InMe3", "note": "1s of C in CH3, bonded to 3 H, and to Hf of the surface; its sort is unchecked against measurements", "r²SCAN": 290.11, "HSE06": 290.23, "PBEsol": 290.09}], "agreement": {"all methods": {"on_each_member's_sign": {"agree": 2, "disagree": 0}, "on_each_pair's_order": {"agree": 1, "disagree": 0}}, "HSE06 against r²SCAN": {"on_each_member's_sign": {"agree": 2, "disagree": 0}, "on_each_pair's_order": {"agree": 1, "disagree": 0}, "mean_difference": 0.115, "mean_absolute_difference_as_percent_of_the_mean_size": 0.0, "mean_absolute_difference_in_changes_between_members_as_percent_of_their_mean_size": 1.4}, "PBEsol against r²SCAN": {"on_each_member's_sign": {"agree": 2, "disagree": 0}, "on_each_pair's_order": {"agree": 1, "disagree": 0}, "mean_difference": 0.01, "mean_absolute_difference_as_percent_of_the_mean_size": 0.0, "mean_absolute_difference_in_changes_between_members_as_percent_of_their_mean_size": 8.1}}}, {"quantity": "shift from the substrate's own line, of a surface atom that the species has changed, in eV", "methods_and_checks": ["Plane-wave PAW DFT in VASP 6.6.1, as the difference of total energies with and without a core hole, corrected on a surface for the hole's periodic images. Each functional takes the same structure, which r²SCAN+rVV10 in our DFT code relaxed, mostly from a learned potential's proposal. Each element's binding energies are tied to one measured line, so the functionals' agreement on their size shows little, and it's their changes between members that test them. The runs have a frozen core, and on our test molecules r²SCAN's 2p shifts of Al, Si, P and S were on average 6 to 7% larger than all-electron PySCF's, by up to 0.6 eV, and some metals' were off by as large a share or more. A small shift whose initial- and final-state parts nearly cancel can be off by a larger one. A member with unlike atoms of an element gives the sort that its note names. Unless the quantity names an element, that atom can be of another element from one member to the next, as the one that binds comes first. Outside metals each face has its own zero, its vacuum level, so a change of binding energy between faces includes that of their potentials, and spectra wouldn't show it as it stands. Members can differ in their site and coverage, and their own records have the known errors."], "members": [{"member": "AlMe3", "note": "4f7/2 of surface Hf bonded to 4 O and 4 F; the mean of 1 at -0.87 and 1 at 1.07 in r²SCAN; its own record has a doubt; its sort is unchecked against measurements. At least one line's energy was slow to settle, probably as electrons drifted into a level that the hole pulls down, so every functional's value may include some or all of that transfer.", "HSE06": -0.03, "PBEsol": 0.2}, {"member": "InMe3", "note": "4f7/2 of surface Hf bonded to 4 F and O, and to C of the species; its sort is unchecked against measurements", "r²SCAN": 0.59, "HSE06": 0.57, "PBEsol": 0.65}]}]}